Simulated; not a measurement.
{"formula": "MgS", "space_group": "Fm-3m", "property": "pair of antisites", "of": {"defect": "Mg and S on each other's sites", "ends_as": "another defect, in which an exchanged atom lies far from the site that it was given", "charge": 0}, "method": {"name": "r²SCAN supercell, relaxed in a fixed cell", "program": "dft", "known_error": "It wasn't checked against measurement; in seven tests a larger cell changed it by up to 0.34 eV, and may change it by more where the two atoms aren't neighbours or leave their sites."}, "notes": ["Two nearby atoms of unlike elements, from among Mg and S, were exchanged in a supercell of 64 atoms that repeats every 10.4 Å, and all atoms were relaxed in the fixed cell.", "Only the neutral defect was calculated, though in a crystal with a gap a charged one may cost less.", "The remaining notes are on the crystal's structure and ground state.", "The gap in r²SCAN is typically 20 to 30% too narrow, by our tests."], "caution": "Some of these results are doubtful; see the notes after them.", "structure": {"cell": {"a": 5.204}, "sites": [["Mg", "4a", 0, 0, 0], ["S", "4b", 0.5, 0.5, 0.5]], "relaxed_in": "r²SCAN", "starting_structure": "a measured one from the Crystallography Open Database"}, "values": {"energy_to_exchange_two_nearby_atoms_eV": 10.52}, "ground_state": {"method": "r²SCAN", "program": "dft", "energy_above_hull_meV_per_atom": 0, "magnetic_order": "none"}, "notes_on_the_results": {"notes": ["The cheapest pair that stays exchanged is Mg–S (4.51 Å), whose exchange takes 10.52 eV.", "The exchanged S ends 1.7 Å from the site that it was given, so the energy is that of what the swap turns into, and not of a plain pair of antisites. The distances that shorten by 0.4 Å or more, to under 3.6 Å, are 1 S–S from 2.60 to 2.02 Å, 2 Mg–S from 3.68 to 2.43 Å, 3 Mg–S from 3.68 to 2.57 Å, 1 Mg–Mg from 4.51 to 3.21 Å, 3 Mg–Mg from 3.68 to 3.26 Å, 3 S–S from 3.68 to 3.16 Å and 1 more, which may include new bonds. Besides, 2 S and 1 Mg move by 0.9 to 1.7 Å.", "The crystal's gap in r²SCAN is 3.46 eV, and the swap leaves 6.0 electrons in it, about 0.8 eV above the valence band (from 0.5 to 0.9 eV in this cell).", "A learned potential (PET-OMat) gave DFT its first guess. It also pushed the atoms around this pair to look for other minima, and the lowest that it reached in that way led DFT to the form that counts. Mg–S (2.60 Å) doesn't count, since on relaxing one of the two atoms goes back to its own site.", "The remaining notes are on the crystal's structure and ground state.", "Learned potentials relaxed some other structures of this formula and put them higher, and DFT didn't calculate them, so one may still be lower."]}, "run_times": {"this_property": ["The learned potential PET-OMat, relaxations of a supercell with an antisite pair, 2 runs (64 atoms, 1 defect position): 29 to 38 s each on 16 vCPUs (AMD EPYC).", "r²SCAN relaxation in a fixed cell, 3 runs (64 atoms, 4 k-points): from 55 s (4 steps) to 2.0 min (20 steps) on 16 vCPUs (AMD EPYC), summing to 4.1 min.", "r²SCAN single point, 4 runs: from 1 s (2 atoms, 864 k-points) to 2.5 min (64 atoms, 4 k-points, spin-polarised) on 4 vCPUs (AMD EPYC), summing to 4.7 min.", "r²SCAN single point, 3 runs (64 atoms): from 49 s to 2.2 min (both of those: 4 k-points, spin-polarised) on 16 vCPUs, summing to 3.8 min.", "Together these used 2.7 vCPU-hours.", "Its runs, timed or not, include those on the perfect crystal."]}}